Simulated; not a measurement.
{"formula": "Hf6FeRu5", "space_group": "Immm", "property": "relaxed structure and formation energy", "method": {"name": "r²SCAN", "program": "our DFT code", "known_error": "On magnetic metals in our tests, it missed measured formation enthalpies by 0.08 eV per atom and volumes by 2% on average. Its competing phases and elements may have used any of our builds. Put on one zero, their energies agreed within 0.13 meV per atom in nine of ten, but about one magnetic run in fifty ended in another state."}, "notes": ["A learned potential took the relaxation's first steps, and DFT finished it. No distortion of lower symmetry was looked for, except any that an order of spins or orbitals brings, so the crystal may be unstable against one.", "The values with spin–orbit coupling rest on a further run, with no atom moved and the spins started along c. All the others leave it out. In our tests on six compounds, our DFT code and VASP differed by 0.01 eV per atom on average in the coupling's effect on the formation energy.", "The hull is built from a list of measured and predicted phases of these elements, in the same method. Most of those were relaxed by a learned potential and then loosely by DFT, which in a few left the potential's cell as it was.", "In our tests the cohesive energies of 22 transition metals missed by 0.4 eV per atom on average, and a compound carries its elements' errors in proportion.", "The states at the Fermi level are averaged over about 0.1 eV.", "A label such as Hf1 counts that element's sites, in the structure's order.", "The formation energy is relative to hcp Hf, ferromagnetic bcc Fe and hcp Ru.", "Our list of phases has no other structure of this formula, so none was compared.", "r²SCAN puts the magnetic metals Cr, Fe and Co too low in energy beside many of their compounds, so one that has been made can seem unstable, most of all where that element is among its competing phases. In our tests, the formation energies of CoSb, Co₂P, Zr₂Co, HfCo₂, FeGe, FeSi and Cr₃Si lay about 0.1 to 0.2 eV per atom above measured ones, but those of Pt's alloys with Cr or Fe (CrPt₃, FePt, FePt₃ and Fe₃Pt) lay about as far below.", "r²SCAN can give a metal moments that are too large, or that the real one lacks, and can choose the wrong order."], "values": {"formation_energy_eV_per_atom": -0.734, "energy_above_hull_meV_per_atom": 18, "cohesive_energy_eV_per_atom": 6.93, "band_gap_eV": 0.0, "states_at_fermi_level_per_eV_per_atom": 0.21, "unenhanced_sommerfeld_coefficient_mJ_per_K2_per_mol_of_atoms": 0.49, "density_g_per_cm3": 13.56, "volume_Å3_per_atom": 16.66, "magnetic_order": "antiferromagnetic", "kind_of_order_is_decided_in_this_method": true, "net_moment_μB_per_formula_unit": 0.0, "formation_energy_with_spin_orbit_eV_per_atom": -0.744, "band_gap_with_spin_orbit_eV": 0.0, "states_at_fermi_level_with_spin_orbit_per_eV_per_atom": 0.21, "dimensions_of_bonding": 3, "is_polar": false, "nearest_neighbours_Å": {"Hf–Fe": 2.76, "Hf–Ru": 2.77}, "neighbours": {"Hf1": "6 Ru (2 at 2.77 and 4 at 2.80 Å), 2 Fe at 2.78 Å and 6 Hf (1 at 3.19, 4 at 3.20 and 1 at 3.26 Å)", "Hf2": "1 Fe at 2.76 Å, 7 Ru at 2.78 to 2.81 Å and 6 Hf (3 at 3.20 and 3 at 3.24 Å)", "Fe": "8 Hf (4 at 2.76 and 4 at 2.78 Å) and 6 Ru (4 at 3.21 and 2 at 3.22 Å)", "Ru1": "8 Hf (4 at 2.78 and 4 at 2.80 Å), 4 Ru at 3.22 Å and 2 Fe at 3.22 Å", "Ru2": "8 Hf (2 at 2.77, 4 at 2.78 and 2 at 2.81 Å), 2 Fe at 3.21 Å and 4 Ru at 3.22 Å", "Ru3": "8 Hf (4 at 2.79 and 4 at 2.80 Å) and 6 Ru at 3.22 Å"}, "lowest_mixture_of_other_formulas": [{"formula": "HfRu", "space_group": "Pm-3m", "share_of_atoms": 0.833, "formation_energy_eV_per_atom": -0.864, "structure_is_from": "the Materials Project"}, {"formula": "HfFe2", "space_group": "Fd-3m", "share_of_atoms": 0.125, "formation_energy_eV_per_atom": -0.256, "structure_is_from": "the Materials Project"}, {"formula": "Hf", "share_of_atoms": 0.042}], "energy_above_that_mixture_meV_per_atom": 18}, "structure": {"cell": {"a": 4.548, "b": 6.445, "c": 13.642}, "sites": [["Hf", "4g", 0, 0.2471, 0], ["Hf", "8l", 0, 0.2516, 0.3348], ["Fe", "2b", 0, 0.5, 0.5], ["Ru", "2c", 0.5, 0.5, 0], ["Ru", "4i", 0, 0, 0.1665], ["Ru", "4j", 0.5, 0, 0.3333]], "relaxed_in": "r²SCAN", "before_relaxation": {"source": "a calculated one from the Alexandria database", "space_group": "Immm", "cell": {"a": 4.576, "b": 6.446, "c": 13.702}, "sites": [["Hf", "4g", 0, 0.2466, 0], ["Hf", "8l", 0, 0.2518, 0.3349], ["Fe", "2b", 0, 0.5, 0.5], ["Ru", "2c", 0.5, 0.5, 0], ["Ru", "4i", 0, 0, 0.1664], ["Ru", "4j", 0.5, 0, 0.3334]]}}, "notes_on_the_results": {"notes": ["The relaxed crystal is itself among the listed phases, one from Alexandria."]}, "run_times": {"relaxation_and_ground_state": ["The learned potential PET-OMat, first guess at the structure, which DFT may not use (12 atoms): 8 s on 4 vCPUs (AMD EPYC).", "Our DFT code, r²SCAN single point, 5 runs (12 atoms): from 19 s (48 k-points, spin-polarised) to 60 s (192 k-points, spin-polarised, light settings) on 4 vCPUs, summing to 3.1 min.", "Our DFT code, r²SCAN single point, 14 runs (spin-polarised): from 13 s (12 atoms, 240 k-points, light settings) to 1.7 min (24 atoms, 240 k-points) on 16 vCPUs, summing to 10 min.", "Our DFT code, r²SCAN relaxation, 6 runs (spin-polarised): from 28 s (12 atoms, 192 k-points, 5 steps) to 2.6 min (24 atoms, 240 k-points, 4 steps) on 16 vCPUs (AMD EPYC), summing to 6.7 min.", "Our DFT code, r²SCAN single point with band energies (24 atoms, 240 k-points, bands at 175 k-points, spin-polarised): 2.5 min on 16 vCPUs (AMD EPYC).", "Our DFT code, r²SCAN single point with density of states (24 atoms, 50 k-points, 400-point k-mesh for the density of states, spin-polarised): 77 s on 16 vCPUs (AMD EPYC).", "Our DFT code, r²SCAN+SOC single point with density of states (24 atoms, 50 k-points, 400-point k-mesh for the density of states): 4.9 min on 16 vCPUs (AMD EPYC).", "Together these used 7.0 vCPU-hours."]}}